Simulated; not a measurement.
{"property": "migration barrier of a dopant or an impurity", "host": "LaAlO3", "host_structure": "rhombohedral", "guest": "Au", "defect": "interstitial Au", "charge": -1, "unpaired_electrons": 0, "choice_of_charge": "A rough first look in r²SCAN tried the charges +3, +1 and −1. This one was taken as the lowest of those over part of the gap. It needn't be the stable one at a given Fermi level.", "definition": "The highest point of the lowest path that was found on which the guest can travel without end in at least one direction, counted from the defect's lowest form (a form is a relaxed local minimum), at a fixed charge and spin. As for diffusion in equilibrium, the path needn't pass through that form, though a guest that starts there has to get out of it first. The guest may take a host atom's site while that atom stays beside it (within 3.3 Å for the lowest form, unless the path has a lower one, and about 4.7 Å on the way, or 0.3 Å more in the larger cell). It leaves out the energy to form the defect, and any trapping at others.", "method": "Plane-wave PAW DFT in our DFT code, on the host's r²SCAN lattice, with the supercell fixed and all atoms free. Forms were relaxed from many starts and joined by climbing-image elastic bands, in r²SCAN at 420 eV, in 80 sites with one mean-value k-point. The search then went on from its low forms and hops in 270 sites with the Γ point. In all it took 183 relaxations and 201 bands in r²SCAN. r²SCAN's barrier is from single points on the deciding structures, at 520 eV with one mean-value k-point. HSE06's adds to each of those the change from r²SCAN to HSE06 in the 80-site cell, where both relaxed the forms and the bands. HSE06 had no search of its own. The barrier has no spin polarisation. Single points at 420 eV, with the searches' k-points, then tested the lowest form and the highest saddle against r²SCAN's triplet and, if that lay under 2.5 eV above, against a start with opposite spins. Warnings about magnetism can come from those. A charged cell has a uniform background, and no correction, which would nearly cancel in a barrier. There is no zero-point, thermal, spin–orbit or added dispersion term.", "known_errors": "Against measured barriers of interstitials, r²SCAN missed 13 in covalent semiconductors, mostly silicon, by 0.11 eV on average (at worst 0.75 too low); 5 of H, Li and He in TiO₂, SnO₂ and In₂O₃ by 0.42 eV on average (at worst 1.15 too low); and 10 loosely measured ones, most in nitrides, by 0.43 eV on average (at worst 1.15 too low). HSE06 did about as well. None was of a halogen or in HfO₂, ZrO₂ or Al₂O₃, and a measured barrier can include trapping or be along a harder direction. The search can miss a lower form or path. A second one, with other random starts and twice the effort, moved 3 of 97 barriers by over 0.1 eV. VASP, on the same structures, came within 0.02 eV of 18 r²SCAN barriers of closed-shell defects in hosts with a gap, on average, and 0.11 at worst.", "migration_barrier_eV": {"r2SCAN": 0.91, "HSE06": 0.92}, "r2SCAN_barrier_is_for_travel": "within the (1 -1 2) plane, to within about 0.05 eV", "directions": {"about": "These are r²SCAN's as relaxed, and those by extent count from form A. Directions and planes are in the conventional cell, and stand for their equivalents, which together may span more dimensions than one path does. All but the lowest had a lighter search, and so are upper bounds.", "r2SCAN_barriers_by_extent_of_travel_eV": {"along [1 -1 -1]": 0.91, "within the (1 -1 2) plane": 0.94, "in all three dimensions": 1.13}}, "path": {"about": "Structures and energies here are r²SCAN's as relaxed, before the final single points, and energies count from form A. A letter stands for all of a form's copies by symmetry, and a hop may be taken either way. Up to five of the lowest forms are listed, with those on the path. Other atoms than those named may lie well off their sites.", "forms": {"A": {"r2SCAN_energy_eV": 0.0, "is": "Au on a site of O, with a displaced O atom 4.1 Å from it. Nearest to the guest are 2 Al at 2.37 to 2.38 Å, 1 O at 2.40 Å, 5 O at 2.64 to 2.96 Å and at least 4 La at 2.76 to 2.95 Å."}, "B": {"r2SCAN_energy_eV": 0.07, "is": "Au 0.4 Å from a site of O, with a displaced O atom 3.9 Å from it. Nearest to the guest are 2 Al at 2.37 Å, 2 O at 2.44 to 2.49 Å, 2 La at 2.66 to 2.72 Å and 4 O at 2.71 to 2.94 Å."}, "C": {"r2SCAN_energy_eV": 0.08, "is": "Au 0.6 Å from a site of O, with a displaced O atom 3.9 Å from it. Nearest to the guest are 2 Al at 2.37 Å, 2 O at 2.42 to 2.48 Å, 2 La at 2.66 to 2.73 Å and 4 O at 2.73 to 2.93 Å."}, "D": {"r2SCAN_energy_eV": 0.16, "is": "Au 0.6 Å from a site of O, with a displaced O atom 3.9 Å from it. Nearest to the guest are 2 Al at 2.36 to 2.37 Å, 5 O at 2.42 to 2.76 Å and 2 La at 2.66 to 2.73 Å."}, "E": {"r2SCAN_energy_eV": 0.22, "is": "Au on a site of O, with a displaced O atom 2.4 Å from it. Nearest to the guest are 2 Al at 2.32 to 2.34 Å, 1 O at 2.41 Å, 4 O at 2.68 to 2.84 Å and 2 La at 2.72 to 2.81 Å."}, "F": {"r2SCAN_energy_eV": 0.23, "is": "Au on a site of O, with a displaced O atom 2.4 Å from it. Nearest to the guest are 2 Al at 2.32 to 2.34 Å, 1 O at 2.39 Å, 4 O at 2.66 to 2.84 Å and 2 La at 2.72 to 2.80 Å."}, "G": {"r2SCAN_energy_eV": 0.32, "is": "Au 0.3 Å from a site of O, with a displaced O atom 2.4 Å from it. Nearest to the guest are 2 Al at 2.31 Å, 1 O at 2.37 Å, 2 La at 2.76 to 2.86 Å and 6 O at 2.81 to 2.84 Å."}, "H": {"r2SCAN_energy_eV": 0.37, "is": "Au 0.5 Å from a site of O, with a displaced O atom 2.4 Å from it. Nearest to the guest are 2 Al at 2.31 Å, 1 O at 2.36 Å, 2 La at 2.75 to 2.84 Å and 6 O at 2.81 to 2.86 Å."}, "I": {"r2SCAN_energy_eV": 0.43, "is": "Au 0.3 Å from a site of O, with a displaced O atom 3.3 Å from it. Nearest to the guest are 2 Al at 2.29 to 2.38 Å, 5 O at 2.55 to 2.86 Å and 2 La at 2.73 to 2.75 Å."}}, "hops": [{"hop": 1, "between": ["E", "G"], "largest_moves": "O by 0.7 Å", "r2SCAN_energies_along_it_eV": [0.22, 0.23, 0.28, 0.33, 0.32]}, {"hop": 2, "between": ["B", "G"], "largest_moves": "O by 1.2 Å and Au by 0.7 Å", "r2SCAN_energies_along_it_eV": [0.07, 0.24, 0.24, 0.33, 0.32]}, {"hop": 3, "between": ["C", "B"], "largest_moves": "Au by 2.3 Å, O by 1.9 Å, O by 1.8 Å, O by 1.1 Å and O by 1.1 Å", "r2SCAN_energies_along_it_eV": [0.08, 0.22, 0.5, 0.74, 0.91, 0.77, 0.53, 0.23, 0.07], "is_the_highest": true}, {"hop": 4, "between": ["D", "C"], "largest_moves": "O by 1.9 Å, O by 1.2 Å and O by 1.2 Å", "r2SCAN_energies_along_it_eV": [0.16, 0.3, 0.3, 0.37, 0.27, 0.26, 0.08]}, {"hop": 5, "between": ["D", "A"], "largest_moves": "O by 1.4 Å, O by 1.0 Å and Au by 0.6 Å", "r2SCAN_energies_along_it_eV": [0.16, 0.39, 0.16, 0.05, 0.0]}, {"hop": 6, "between": ["B", "A"], "largest_moves": "O by 1.3 Å", "r2SCAN_energies_along_it_eV": [0.07, 0.2, 0.34, 0.14, 0.0]}], "a_sequence_of_hops_that_repeats": [1, 2, 3, 4, 5, 6, 2, 1], "at_the_highest_saddle": "Nearest to the guest are 2 O at 2.31 to 2.32 Å, 1 Al at 2.40 Å, 2 La at 2.54 to 2.57 Å, 3 O at 2.65 to 2.85 Å and 2 Al at 2.74 to 2.76 Å."}, "r2SCAN_as_relaxed_by_sites_in_the_supercell_eV": {"80": 1.05, "270": 0.91, "80, for the larger cell's form and saddle": 1.03}, "structures": {"about": "The cells are the host's r²SCAN ones. The atoms are those within 4.5 Å of the guest, in Å from it, as r²SCAN relaxed them. The saddle needn't lie beside the lowest form.", "space_group": "R-3c (167)", "conventional_cell_ang": [[5.368, 0.0, 0.0], [-2.684, 4.649, 0.0], [0.0, 0.0, 13.11]], "supercell_ang": [[-8.052, -4.649, 13.11], [-8.052, 4.649, -13.11], [0.0, -9.297, -13.11]], "lowest_form": ["Au 0.00 0.00 0.00", "Al 1.81 -0.82 1.29", "Al -1.34 1.20 -1.56", "O -2.36 0.09 0.46", "O 0.48 1.41 -2.18", "O -1.31 -0.59 -2.24", "O -1.03 2.50 -0.20", "La -1.17 -2.49 0.15", "La -1.13 0.80 2.45", "O 0.39 -1.73 2.27", "La 1.73 -0.75 -2.20", "La 1.69 2.42 0.02", "O 1.57 0.70 2.40", "O 1.91 -2.31 0.11", "O 3.04 0.16 0.19", "O 0.29 -2.90 -2.01", "O -3.14 1.26 -1.58", "O -2.42 -1.54 2.42", "O 0.32 3.11 2.18", "Al -3.74 -0.76 1.24", "Al -1.05 -2.24 -3.19", "O 3.05 1.66 -2.10", "O -1.71 2.22 -2.95", "O 3.10 -1.47 2.33", "Al -1.05 3.90 1.13", "Al -1.03 -2.33 3.40", "Al 1.65 -3.82 -1.00", "O -3.62 -2.31 0.08", "Al 1.66 2.38 -3.23", "Al 1.64 2.33 3.34", "O -2.35 2.98 2.22", "La -3.81 -0.80 -2.09", "La -3.76 2.35 0.22", "O 0.32 -1.41 -4.25", "O -2.38 -3.15 -2.15"], "highest_saddle": ["Au 0.00 0.00 0.00", "O -1.27 1.13 -1.57", "O -1.27 -1.11 1.60", "Al -2.40 0.06 0.06", "La 0.64 -2.01 -1.40", "La 0.60 2.04 1.45", "O 2.14 -0.77 1.37", "O 2.15 1.03 -1.18", "Al 0.51 1.61 -2.16", "Al 0.51 -1.51 2.25", "O -2.05 1.61 1.15", "O -2.36 -1.50 -1.04", "Al 3.21 0.05 0.04", "O 0.67 0.01 -3.23", "O 0.66 -3.06 1.11", "O 0.40 3.16 -1.02", "O 0.39 0.09 3.32", "O 3.07 -1.54 -1.08", "O 3.35 1.64 1.16", "O -3.69 0.90 -0.92", "O -3.70 -0.57 1.17", "La -2.19 0.05 -3.30", "La -2.19 -3.11 1.16", "La -2.19 3.17 -1.05", "La -2.19 0.05 3.35", "O -0.87 -2.24 -3.26", "O -0.85 -3.84 -1.02", "O -0.67 2.43 -3.51", "O -0.81 4.06 1.24", "O -0.81 2.52 3.42", "O -0.66 -2.51 3.47", "Al -2.22 -3.07 -2.15", "Al -2.21 3.17 2.24", "O 1.86 2.50 -3.22", "O 1.87 -2.20 3.43"]}, "warnings_in_any_run_including_those_set_aside": {"cutoff_below_recommended": "The cutoff of 420 eV is below the recommended 500 eV.", "lost_moment": "An atom or the cell lost its initial magnetic moment.", "changed_orbitals": "An atom's p, d or f electrons moved to other orbitals or atoms between two SCF runs.", "neb_end_point": "The last end point is at least 0.079 eV higher than another geometry on the same side of the energy maximum, so the barrier from this end point is underestimated.", "barrier_in_doubt": "The path is highest at an end point, so it has no barrier, to the accuracy of force_tolerance."}, "run_times": ["a first look at one charge, with several r²SCAN relaxations side by side, in our DFT code (81 atoms): 345 s on 16 vCPUs (AMD EPYC).", "a stretch of the search, which is many r²SCAN relaxations and elastic bands, in our DFT code, 5 runs (81 to 271 atoms): 5,255 to 7,680 s each on 16 vCPUs (AMD EPYC).", "r²SCAN single point, in our DFT code, 2 runs (81 atoms): 17 to 18 s each on 16 vCPUs (AMD EPYC).", "r²SCAN single point, at the higher cutoff and on the finer mesh, in our DFT code, 5 runs (271 atoms): 80 to 101 s each on 16 vCPUs (AMD EPYC).", "relaxations in r²SCAN and then in HSE06, in our DFT code, 3 runs (81 atoms): 84 to 92 s each on 16 vCPUs (AMD EPYC).", "elastic bands in r²SCAN and then in HSE06, with their ends' relaxations, in our DFT code, 2 runs (81 atoms): 589 to 767 s each on 16 vCPUs (AMD EPYC).", "HSE06 single point, in our DFT code (81 atoms): 43 s on 16 vCPUs (AMD EPYC).", "r²SCAN single points that test a closed shell against spin-polarised states, in our DFT code (271 atoms): 289 s on 16 vCPUs (AMD EPYC).", "r²SCAN and HSE06 single points that test a closed shell against spin-polarised states, in our DFT code, 2 runs (81 atoms): 136 to 176 s each on 16 vCPUs (AMD EPYC)."]}